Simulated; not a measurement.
{"formula": "Ta4Zn3", "space_group": "P6/mmm", "property": "surface energy and work function", "of": {"face": "(1 0 -1 0)", "terminations": ["half a plane of Ta, with 2 Zn at 0.72 Å beneath it as cut", "half a plane of Ta, with Ta2Zn at 1.45 Å beneath it as cut"]}, "method": {"name": "r²SCAN on a slab", "program": "dft", "known_error": "In our r²SCAN tests, work functions were 0.2 eV too low on average and up to 0.7 (37 faces of 16 crystals), and five elements' mean surface energies within 21% of measurement; compounds' are untested."}, "notes": ["The surface stress is rough: in our test on one face of a metal, it went from 0.8 to 1.9 N/m with the mesh and the thickness.", "The cut leaves half of one plane on each side, and a face that ends in a whole plane can have very different values.", "The cut breaks 27.3 Ta–Zn (2.84 to 2.93 Å), 25.4 Ta–Ta (2.90 to 3.14 Å) and 7.8 Zn–Zn (2.51 Å) bonds per nm², for the two new faces together.", "The slab's two sides differ, so its energy and stress are their means, and any pair of numbers is in the order of the terminations.", "The slab is bare and stoichiometric. A learned potential (PET-OMat) chose its cut and starting positions, from which r²SCAN relaxed it, with its middle held. A reconstruction may have been missed, and no other thickness was tried.", "The values leave out spin–orbit coupling."], "values": {"mean_surface_energy_J_per_m2": 2.64, "work_function_eV": [4.45, 4.02], "mean_tensile_surface_stress_averaged_over_directions_N_per_m": 1.8, "outer_atoms_move_out_from_slab_middle_A": [{"Ta": -0.4}, {"Ta": -0.33}]}, "structure": {"cell": {"a": 5.019, "c": 5.1}, "sites": [["Ta", "2c", "1/3", "2/3", 0], ["Ta", "2e", 0, 0, 0.2392], ["Zn", "3g", 0.5, 0, 0.5]], "relaxed_in": "r²SCAN", "starting_structure": "a calculated one, made by putting other elements into a structure from the Materials Project or the Crystallography Open Database and relaxing it with the learned potential PET-OMat", "slab": {"atoms": 56, "thickness_A": 17.4, "surface_cell": {"a": 7.16, "b": 7.16, "gamma": 89.1}}}, "ground_state": {"method": "r²SCAN", "program": "dft", "energy_above_hull_meV_per_atom": 0, "magnetic_order": "none"}, "notes_on_the_results": {"notes": ["Another cut of this face gives 2.59 J/m², as the mean of its two sides."]}, "run_times": {"this_property": ["The learned potential PET-OMat, first guess at the structure, which DFT may not use (7 atoms): 11 s on 4 vCPUs (AMD EPYC).", "The learned potential PET-OMat, screening and relaxations of candidate slabs, 3 runs (at most 112 atoms): from 28 s (1 face) to 3.9 min (12 faces) on 16 vCPUs, summing to 5.1 min.", "r²SCAN relaxation in a fixed cell, 5 runs (cell with vacuum): from 25 s (21 atoms, 64 k-points, 6 steps) to 1.9 min (56 atoms, 24 k-points, 6 steps) on 16 vCPUs (Intel Xeon), summing to 7.1 min.", "r²SCAN single point, 4 runs: from 16 s (7 atoms, 1,573 k-points) to 4.0 min (7 atoms, 2,420 k-points) on 4 vCPUs (Intel Xeon), summing to 7.2 min.", "r²SCAN single point, 6 runs: from 38 s (14 atoms, 960 k-points) to 1.7 min (56 atoms, 64 k-points, cell with vacuum) on 16 vCPUs (Intel Xeon), summing to 7.0 min.", "Together these used 5.6 vCPU-hours.", "These runs were for 5 cuts of its faces together."]}}